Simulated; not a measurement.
{"property": "adsorption energy", "adsorbate": "HBr", "adsorbate_name": "hydrogen bromide", "adsorbate_formula": "HBr", "surface": "bare cubic TaN(100), distorted", "series": ["Adsorption of the hydrides of Ge, As, Se and Br on bare cubic TaN(100), distorted, changing the element", "Adsorption of the hydrogen halides on bare cubic TaN(100), distorted, changing the halogen", "Adsorption of HBr on the bare (100) faces of cubic nitrides and carbides, changing the compound"], "definition": "The energy of the slab with one adsorbate, less those of the relaxed clean slab and the free adsorbate, so that a negative one means binding. It has no zero-point, thermal or spin–orbit term.", "method": "Plane-wave PAW DFT, with a dipole correction and Gaussian smearing of 0.2 eV, extrapolated to none. r²SCAN+rVV10 relaxed the slabs at a cutoff of 570 eV with a Γ-centred 3×3 mesh. rev-vdW-DF2, vdW-DF2 and RPBE each relaxed the lowest structure and its references again, with no search of its own (so a looser form may be lower in it) and with the slab scaled to its own lattice, at 510 eV (570 for vdW-DF2). The free adsorbate is in a box, at Γ with 0.01 eV of smearing. The DFT code's cutoffs are the middle of a smooth edge, and its single points have its search for lower electronic states. The slab's runs have no spin.", "slab": "The slab was cut from the bulk crystal, with 3 atomic layers. The lowest is held at the bulk's places. The best arrangements from annealing with the learned potential PET-MAD-S were at most 0.01 eV lower in DFT. Its cell has 48 Ta and 48 N, and one adsorbate on one side, which is 0.65 per nm².", "search": "The learned potential PET-MAD with D3 and another learned potential proposed poses from 208 starts and 24 further moves. DFT took a few steps in 22 trials, and went on to relax 15. The search was for the whole molecule, and didn't look for its reactions, whose products may lie much lower. Starts were put in contact, so a barrier may lie between the gas and a structure here.", "known_errors": "Against 5 measured energies of small molecules on RuO₂, IrO₂ and TiN, r²SCAN+rVV10 failed our check. It missed them by 0.47 eV on average (41% of their mean), mostly binding too strongly. The other methods' errors in the energies were 31% in rev-vdW-DF2, 17% in vdW-DF2 and 36% in RPBE. None of those adsorbates split or took the slab's atoms. Against the RPA on its own structures, on Cu, Ru, Mo and TiN, r²SCAN+rVV10 bound molecules more strongly by 0.42 eV on average (44%, in 38 cases), and atoms and radicals by 0.45 eV (12%, in 17). rev-vdW-DF2 did so by 21% and 13%. In 70 random cases, two searches that were at least as thorough as this one differed by over 0.05 eV in five (by up to 1.2 eV, or about 50%), and in a sixth only one of them found a minimum with the molecule whole. So a lower structure is missed in a few per cent or more. In 25 cases, 1.3 to 2 times the area moved the energy by 0.02 eV on average (1%), and 0.19 at most. On ten metallic faces two more held layers moved CO's and O's energies by 0.06 eV on average (2%), and by 0.13 at most. ", "notes": ["Real cubic TaN has vacancies. This perfect, thin slab distorts, which lifts one top N in four and lowers the energy by about 0.17 eV for each top Ta. That pattern is this cell's, not a measured one, and an adsorbate can change it.", "The energies here count from a higher, metastable form."], "outcome": "No start stayed whole when DFT relaxed it, even one that began with no bond to the surface, so there is no value for the whole adsorbate. The rest is for the lowest product of those starts or of the same at other sites, which needn't be the lowest that there is.", "energy_of_that_product_eV": {"r²SCAN+rVV10": -2.98, "rev-vdW-DF2": -2.61, "vdW-DF2": -2.7, "RPBE": -2.19}, "agreement": "The 4 functionals agree on the sign. They span 0.79 eV, or 27% of r²SCAN+rVV10's value.", "in_r²SCAN+rVV10": {"geometry": {"about": "A bond here is a distance within 0.4 Å of the sum of two covalent radii, or 0.3 Å with H.", "binding": "It is split into Br (bonded to the surface's Ta) and H (bonded to the surface's Ta). Within the adsorbate 1 Br–H bond opened.", "bonds_to_the_surface": {"adsorbate Br to surface Ta (which had 5 N among its neighbours)": {"ang": [2.56], "bond_index_ICOBI": [0.7]}, "adsorbate H to surface Ta (which had 5 N among its neighbours)": {"ang": [1.78], "bond_index_ICOBI": [0.76]}}, "height_of_its_lowest_Br_over_the_outermost_N_ang": 2.09, "largest_move_in_the_slab_but_for_H_ang": {"N": 0.34}, "shortest_distance_to_its_periodic_images_ang": 9.61}, "rVV10's_term_within_the_whole_eV": -0.18, "bader_charges_e": {"net_on_the_adsorbate's_atoms": -1.1, "at_its_closest_bonds_before_and_after": {"adsorbate Br": [-0.13, -0.64], "adsorbate H": [0.13, -0.47], "surface Ta (which had 5 N among its neighbours)": [1.82, 2.01]}}, "dipole_of_the_free_adsorbate_debye": 0.83, "work_function_clean_and_covered_eV": [3.35, 4.02], "d_band_centre_of_the_clean_site_from_the_fermi_level_eV": {"Ta": 0.56}, "other_relaxed_structures": [{"binding": "It is split into Br (bonded to the surface's Ta) and H (bonded to the surface's Ta). Within the adsorbate 1 Br–H bond opened.", "energy_from_the_same_zero_eV": -2.91}], "structure": {"about": "In Å, from the slab's nearest atom, with z along the outward normal.", "cell_ang": [[12.409, 0.0, 0.0], [0.0, 12.409, 0.0], [0.0, 0.0, 22.0]], "adsorbate": ["Br 3.26 -2.98 2.54", "H -0.09 0.12 1.77"], "nearest_atoms_of_the_slab": ["Ta 0.00 0.00 0.00", "Ta 3.00 -3.01 -0.01", "N 1.57 1.55 0.15", "N 1.39 -1.58 0.21", "N -1.59 1.58 -0.01", "N -1.63 -1.56 -0.04", "N 4.66 -1.54 -0.08", "N 4.64 -4.68 -0.06", "N 1.55 -4.70 0.14", "Ta 0.09 3.16 -0.16", "Ta 2.97 -0.13 -0.15", "Ta -3.26 0.07 -0.16", "Ta 0.03 -3.19 -0.18"]}}, "as_the_other_functionals_relaxed_it": {"rev-vdW-DF2": {"lattice_longer_by_percent": 0.4, "bond_from_its_Br_to_Ta_ang": 2.57}, "vdW-DF2": {"lattice_longer_by_percent": 2.9, "bond_from_its_Br_to_Ta_ang": 2.62}, "RPBE": {"lattice_longer_by_percent": 1.2, "bond_from_its_Br_to_Ta_ang": 2.6}}, "orbital_levels_from_the_vacuum_eV": {"about": "An empty level within 1.2 eV of the vacuum is left out.", "r²SCAN+rVV10": {"free_adsorbate": {"highest_filled": -7.74}}}, "runs_below": "They are those on the slab with its adsorbate, and any that ran out of memory. The references' had like inputs, and are left out with their warnings. The first steps were stopped after six on purpose, which the DFT code can call a failure.", "run_times": ["run in the DFT code that needed more memory, 26 runs: 131 to 418 s each on 8 vCPUs (AMD EPYC).", "relaxations with a learned potential, and not DFT (98 atoms): 38 s on one shared H100.", "search for poses with the learned potential PET-MAD-S 1.6.0 and D3 (98 atoms): 712 s on 16 vCPUs (AMD EPYC).", "r²SCAN+rVV10 first steps from several poses in the DFT code, 6 runs (98 atoms): 885 to 1,867 s each on 16 vCPUs (AMD EPYC).", "r²SCAN+rVV10 relaxation, 15 runs (98 atoms): 314 to 1,833 s each on 16 vCPUs (AMD EPYC, Intel Xeon).", "r²SCAN+rVV10 single point, 2 runs (98 atoms): 366 to 717 s each on 16 vCPUs (AMD EPYC).", "rev-vdW-DF2 relaxation (98 atoms): 468 s on 16 vCPUs (AMD EPYC).", "rev-vdW-DF2 single point (98 atoms): 138 s on 16 vCPUs (AMD EPYC).", "vdW-DF2 relaxation (98 atoms): 559 s on 16 vCPUs (AMD EPYC).", "vdW-DF2 single point (98 atoms): 173 s on 16 vCPUs (AMD EPYC).", "RPBE relaxation (98 atoms): 686 s on 8 vCPUs (AMD EPYC).", "RPBE single point (98 atoms): 148 s on 16 vCPUs (AMD EPYC)."]}